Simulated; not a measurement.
{"formula": "ZnTe", "space_group": "P6_3mc", "property": "Raman spectrum", "method": {"name": "harmonic modes at Γ, from force constants by displacements in r²SCAN+rVV10, and Born charges and Raman tensors by perturbation theory in r²SCAN, with Placzek's formula for a powder's areas at 532 nm and 300 K, off resonance", "program": "The DFT code, with our own scripts for the modes, their symmetries and their areas", "known_error": "In our tests on 40 insulators, half of 110 measured Raman lines were met within 1.4%, and nine in ten within 7%; the line of largest area was the one that is measured strongest in 8 of 10 crystals (whose spectra we took from memory), and no efficiency was set against a measured one."}, "notes": ["Strongest means of largest area. Widths aren't calculated, and a narrow line may stand taller.", "Stability away from Γ wasn't calculated.", "The values leave out spin–orbit coupling.", "The remaining notes are on the crystal's structure and ground state.", "A real form can lie above another if it is made at high pressure or temperature. DFT can also misrank two forms, as r²SCAN puts rutile above anatase, and hcp Co above bcc.", "The gap in r²SCAN+rVV10 is typically 20 to 30% too narrow, by our tests.", "With spin–orbit coupling a gap in r²SCAN+rVV10 is usually too narrow, so it needn't be nearer the real one than the gap without."], "caution": "Some of these results are doubtful; see the notes after them.", "structure": {"cell": {"a": 4.288, "c": 7.066}, "sites": [["Zn", "2b", "1/3", "2/3", 0], ["Te", "2b", "1/3", "2/3", 0.3732]], "relaxed_in": "r²SCAN+rVV10", "starting_structure": "a measured one from the Crystallography Open Database"}, "values": {"lines_allowed_by_symmetry": 4, "strongest_line_cm-1": 182, "strongest_line_percent_of_area": 39, "strongest_line_efficiency_1e-9_per_cm_per_sr": 26, "total_efficiency_1e-9_per_cm_per_sr": 67, "lines": [{"frequency_cm-1": 41, "symmetry": "E2", "area_percent_of_strongest": null, "kinetic_energy_and_motion": "Te 62%, Zn 38%"}, {"frequency_cm-1": 176, "symmetry": "E2", "area_percent_of_strongest": 87, "kinetic_energy_and_motion": "Zn 62%, Te 38%; stretches Zn–Te"}, {"frequency_cm-1": 181, "symmetry": "A1", "area_percent_of_strongest": 71, "kinetic_energy_and_motion": "Zn 66%, Te 34%; stretches Zn–Te"}, {"frequency_cm-1": 182, "symmetry": "E1", "area_percent_of_strongest": 100, "kinetic_energy_and_motion": "Zn 66%, Te 34%; stretches Zn–Te"}], "optical_modes_by_where_symmetry_allows_them": {"Raman": "2E2", "Raman and infrared": "A1 + E1", "neither Raman nor infrared": "2B1"}, "mean_electronic_permittivity": 7.64}, "measured": ["Measured on ZnTe (F-43m): electronic permittivity 7.28 (300 K).", "Measured on ZnTe (F-43m): electronic permittivity 7.4.", "Measured on ZnTe (F-43m): electronic permittivity 7.3 (optical dielectric constant)."], "ground_state": {"method": "r²SCAN+rVV10", "program": "dft", "energy_above_hull_meV_per_atom": 6, "magnetic_order": "none"}, "notes_on_the_results": {"notes": ["Its lines under 50 cm⁻¹ aren't counted among the strongest, in the shares or in the efficiencies. They lie close to the laser's own line, and their areas go nearly as the inverse square of an unsure frequency. As calculated, and in percent of the strongest line above 50 cm⁻¹, the area is 17 at 41 cm⁻¹.", "The line at 176 cm⁻¹ is 87% as strong as the strongest, so a small error could make them change places.", "The Raman tensors hadn't quite settled with the k-points and the real-space grids. The DFT code bounds their error by 24% of the largest entry, and a strength goes as their square.", "With a least direct gap of only 1.88 eV in r²SCAN+rVV10, the Raman strengths are rough, and in our test a gap of 1.2 eV gave ZnO the wrong strongest line. They grow fast as a gap narrows, so any error in the gap shows in them, and a laser of 2.33 eV that is near the real gap, or above it, gives other strengths, by resonance.", "Polar modes are given at their transverse frequencies, with only the Raman area that is scattered near those. Their longitudinal and oblique waves scatter at other frequencies, up to 209 cm⁻¹, and are left out of the lines, the total and the shares.", "The remaining notes are on the crystal's structure and ground state.", "The crystal lies 6 meV per atom above another structure of this formula, a measured one (COD 1523214) in space group F-43m."]}, "run_times": {"this_property": ["r²SCAN+rVV10 finite-difference Γ-point phonons with their ground state (4 atoms, 196 k-points): 54 s on 16 vCPUs (AMD EPYC).", "r²SCAN DFPT permittivity and Born charges with their ground state (4 atoms, 196 k-points, 600-point k-mesh for the field's response in a reduced basis): 2.0 min on 4 vCPUs (AMD EPYC).", "r²SCAN DFPT Raman tensors and χ⁽²⁾ with their ground state, 3 runs (4 atoms): from 3.3 min (600 k-points, 600-point k-mesh for the field's response in a reduced basis) to 15 min (245 k-points, 1,568-point k-mesh for the field's response in a reduced basis) on 16 vCPUs, summing to 22 min.", "Together these used 6.1 vCPU-hours."]}}